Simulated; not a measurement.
{"film": "amorphous In–Zn oxide (In:Zn = 5:1)", "defect": "one added H", "method": "Plane-wave PAW DFT in VASP 6.6.1, with the potentials In_d, Ga_d_GW, Zn, O and H, at 450 eV, in a periodic amorphous cell of about 72 metal atoms, made self-consistent at the one k-point (¼, ¼, ¼). Each run begins with a rough one in PBEsol, which in a charged cell gives a BRMIX warning, as it starts from neutral atoms. Every run is a single point at a structure that r²SCAN relaxed in our DFT code, in a cell that a learned potential had quenched. A defect's structure is a minimum from a search about one site. It needn't be the lowest there, nor its charge the stable one. The cell has one defect for about 100 O, and a uniform background cancels any charge. Its O are matched to the perfect film's by the least movement, which also names any vacant site, and a distance from the defect is from the nearest of that site and its H. r²SCAN and LAK are meta-GGAs, and HSE06 is a screened hybrid. A shift is a core electron's binding energy, as XPS sees it, less its element's mean in the perfect cell. An initial-state shift has no hole, and is that of the depth of r²SCAN's 1s level, for the metals too. A shift with the hole comes from the cost in total energy of taking an electron from one atom's O 1s, In 3d, Ga 2p or Zn 2p shell and out of the cell, while the valence electrons relax, without spin, and the atoms and the other core electrons are held. That cost less the 1s level's depth is set against its mean over eight O, or two atoms of that metal, drawn at random from the perfect cell, and the difference is added to the initial-state shift. A defect's cell is aligned with the perfect one on the levels of the half of the atoms that lie furthest from the defect. The atoms described are any hydroxyl's O, the nearest metal to any H on metal and, where electrons are trapped, the nearby metal or pair of metals whose spheres gain most s electrons in r²SCAN. Beside an H, those must also match the metals that hold the electrons in our DFT code. If that leaves no O or no metal, the most changed one is added, which is that within 4 Å whose 1s level the defect moves most, up or down. In, Ga and Zn count as bonded to O within 2.65, 2.35 and 2.5 Å, and to H within 2.45, 2.2 and 2.25, and H to O within 1.3.", "film's_making": "The film is modelled by 7 cubic, periodic and stoichiometric cells of 174 atoms, with no surface and no hydrogen of their own. A learned potential cooled each from a melt, at 30 K/ps from 1,900 to 700 K, at no pressure. Most compositions were cooled more slowly, but those like this one then tend to crystallise. 1 more of this film's cells was dropped for beginning to crystallise. r²SCAN relaxed the cells to zero pressure, though a cube keeps a shear stress of about 1 GPa, and aged them: it put a vacancy (neutral, and +2) or a proton at each O, or a hydride beside each metal atom, relaxed, undid that and relaxed again, and kept any form that was over 0.04 eV lower with no O–O or metal–metal bond. A wider search can still find lower ones. A sputtered or ALD film isn't made so, and its structure may differ.", "known_errors": "An initial-state shift can have the wrong sign beside a defect: in our first 450 or so defects, r²SCAN's hole added 0.4 to 1.0 eV at a hydroxyl, and took 0.3 to 1.0 eV from a metal with trapped electrons, 0.2 ± 0.1 from a hydride's metal and 0.1 ± 0.2 from an O beside a vacancy. Beside a charged defect that was alone, with no free carriers, the shifts would be roughly 0.2 eV higher for each positive charge and lower for each negative one, which can be 100% of them, and that isn't added. The few drawn atoms leave the zero of the shifts with a hole unsure by about 0.04 eV, or 8% of a shift of 0.5 eV. In five defects' cells, a cutoff of 600 eV or four k-points moved r²SCAN's shifts by at most 0.01 eV, or 2% of their mean size. Between gases, such shifts were within about 5% of those of PySCF with all electrons, though each metal had only two or three gases. No larger cell was tried, and no second code has repeated a film.", "lab_check": "Against hydroxyls' measured O 1s shifts in eight crystalline hydroxides and oxyhydroxides, r²SCAN's were 14% (0.16 eV) off on average, mostly too small, which passes our bar of 25%. LAK's and HSE06's were 12% off. In amorphous InGaZnO₄, ZnGa₂O₄ and ZnAl₂O₄, seven separations of O 1s from a metal's line, less the same in that metal's own oxide, were 92% (0.23 eV) off in r²SCAN, which misses that bar, though the sources themselves scatter by 0.1 to 0.3 eV. The shifts of metal–metal bonds in GaSe and InSe had the right sign and were 33% too small, but are too few for a test. No shift at a vacancy or a hydride was checked.", "series": "XPS shifts: added H atoms in amorphous In–Zn oxide (In:Zn = 5:1)", "cell": {"name": "cell 4, site 150", "atoms_with_no_defect": "In60 Zn12 O102", "side_Å": 13.25, "film's_density_g/cm³": 6.63}, "charge": "−1", "hydrogen_is": "H on metal", "atoms_within_4_Å_of_the_defect_or_described_below,_by_their_numbers_in_this_cell,_xyz_in_Å": "H 174: 0.00 0.00 0.00; In 1: -0.12 -1.03 -1.55; In 23: 1.22 1.15 1.15; O 130: 1.96 -0.95 1.04; O 167: -1.61 0.47 -2.01; O 171: -2.55 0.59 0.66; O 105: 0.10 2.74 0.23; O 150: 1.63 -0.20 -2.28; In 8: -1.74 2.12 -0.63; O 101: -0.14 0.69 2.79; Zn 66: -1.87 -0.26 2.30; O 149: -1.73 -2.25 -1.16; In 57: 0.75 -2.31 2.12; In 42: 3.16 -0.40 -0.84; O 152: -1.36 -2.09 2.16; O 129: 2.95 1.55 -0.02; In 32: -3.20 -0.75 -0.88; O 119: 0.60 -3.00 -2.10; Zn 65: 0.94 3.46 -1.45; O 140: 2.53 1.29 2.80", "about_this_form": ["This form came from a search for H on metal, which usually isn't the lowest at this charge: in r²SCAN a hydroxyl beside a metal–metal bond is often lower.", "The film doesn't go back once this defect is undone, so its changes include a lasting rearrangement."], "atoms": [{"line": "O 1s of atom 130", "is": "the most changed O within 4 Å", "neighbours_(and_how_many_O_each_metal_has)": "In at 2.11 Å (5 O), In at 2.23 Å (5 O), In at 2.30 Å (6 O), In at 2.31 Å (6 O)", "from_the_defect_Å": 2.41, "in_the_perfect_film": "In at 2.19 Å (5 O), In at 2.22 Å (5 O), In at 2.23 Å (5 O), In at 2.44 Å (6 O)", "moved_from_there_Å": 1.03, "initial-state_shift_in_r²SCAN_eV": -0.14, "of_which_the_change_from_the_perfect_film_eV": -0.68, "shift_with_the_hole_eV": {"r²SCAN": -0.26, "LAK": -0.28, "HSE06": -0.27}}, {"line": "In 3d of atom 1", "is": "the nearest metal to an H on metal", "neighbours": "O at 2.06, 2.06, 2.17 and 2.17 Å; H at 1.87 Å; nearest metal Zn at 3.07 Å", "from_the_defect_Å": 1.87, "in_the_perfect_film": "O at 2.04, 2.05, 2.15, 2.17 and 2.23 Å; nearest metal Zn at 3.03 Å", "moved_from_there_Å": 0.17, "initial-state_shift_in_r²SCAN_eV": -0.07, "of_which_the_change_from_the_perfect_film_eV": 0.08, "shift_with_the_hole_eV": {"r²SCAN": -0.24, "LAK": -0.27, "HSE06": -0.22}}], "other_atoms_within_4_Å": {"columns": "the atom (and its neighbours), its distance from the defect in Å, its initial-state shift in r²SCAN, and the change in that from the perfect film, in eV", "rows": ["In 23 (5 O and 1 H, was 5 O) 2.04 -0.23 -0.21", "O 167 (In4) 2.62 -0.02 -0.15", "O 171 (In2Zn2) 2.70 -0.23 -0.04", "O 105 (In3Zn) 2.75 0.46 -0.13", "O 150 (In3) 2.81 -0.03 -0.03", "In 8 (5 O) 2.81 0.03 -0.03", "O 101 (In3Zn) 2.87 0.16 -0.13", "Zn 66 (4 O) 2.98 -0.20 -0.04", "O 149 (In3Zn) 3.07 -0.72 -0.03", "In 57 (5 O) 3.22 0.20 -0.01", "In 42 (6 O) 3.29 -0.50 -0.13", "O 152 (In2Zn) 3.30 -0.04 0.05", "O 129 (In3) 3.33 -0.87 -0.12", "In 32 (6 O) 3.40 -0.42 -0.04", "O 119 (In3Zn) 3.71 -0.25 0.00", "Zn 65 (4 O) 3.87 -0.28 0.00", "O 140 (In4) 3.99 -0.39 -0.23"]}, "initial-state_shifts_in_r²SCAN_of_the_cell's_102_O": {"mean_change_from_the_perfect_film_of_the_11_within_4_Å_eV": -0.14, "greatest_eV": {"here": 0.81, "at_the_same_sites_in_the_perfect_film": 0.88}, "number_over_+0.8_eV": {"here": 1, "at_the_same_sites_in_the_perfect_film": 1}}, "rough_addition_to_the_shifts_beside_the_defect_if_it_were_alone,_with_no_background_or_free_carriers,_as_a_point_charge_in_the_film's_calculated_static_permittivity_eV": -0.16, "mean_seconds_for_one_hole_on_16_vCPUs,_with_the_last_two_starting_from_r²SCAN's_orbitals": {"the start in PBEsol": 222, "r²SCAN": 348, "LAK": 470, "HSE06": 2480}, "run_times": ["r²SCAN ground state, with core levels and field gradients, in VASP, 2 runs (174 to 175 atoms): 477 to 573 s each on 16 vCPUs (Intel Xeon).", "single points with a core hole in r²SCAN, then LAK, then HSE06, in VASP, 2 runs (175 atoms): 2,865 to 4,180 s each on 16 vCPUs (AMD EPYC).", "LAK ground state, with core levels and field gradients, in VASP (175 atoms): 757 s on 16 vCPUs (AMD EPYC).", "HSE06 ground state, with core levels and field gradients, in VASP (175 atoms): 2,651 s on 16 vCPUs (Intel Xeon)."]}